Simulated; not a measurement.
{"formula": "Ca3BiN", "space_group": "Pm-3m", "property": "Seebeck coefficient against doping and temperature", "of": {"carriers": "electrons"}, "method": {"name": "Boltzmann equation at a constant relaxation time, on HSE06's bands with spin–orbit coupling, as our own script fitted them to its levels and r²SCAN's", "program": "The DFT code and BoltzTraP2 26.3.1", "known_error": "In our tests on 16 doped crystals with gaps under 1 eV in r²SCAN, it missed 66 measured coefficients by 20 μV/K in the median, and nine in ten by under 70."}, "notes": ["BoltzTraP2 interpolated the bands from 67 k-points that symmetry leaves distinct, and misses further points near the edges by about 1 meV.", "The undoped values hang on the gap, and the coefficient above all on the assumption that electrons and holes have the same relaxation time. At 300 and 600 K they hold only for a perfect crystal, since a real one's defects can outnumber so few carriers. At 300 K the coefficient can be tens of μV/K off, since the sums count no state over 18 kT from the Fermi level.", "Each mass is that of one parabolic band with as many electrons and the same conductivity or Seebeck coefficient. Those are of the electrons alone, and count the undoped crystal's own among them.", "While one sign of carrier conducts, the coefficient depends on how the relaxation time changes with energy, and not on its length. The second set of values has scattering in proportion to the density of states, which in doped crystals missed measurements by more, nearly always falling short, and sometimes had the wrong sign.", "Doping only moves the Fermi level in the static crystal's bands, which is crude at 10²¹ per cm³. Phonon drag and polarons are left out, and whether the crystal can be so doped or so heated isn't calculated.", "The remaining notes are on the crystal's structure and ground state.", "The ground state's two gaps alone don't show whether spin–orbit coupling has inverted the bands.", "Without spin–orbit coupling, the gap in r²SCAN of a compound of Pb, Bi or Po can be far wider than the real one, as it is in PbTe and Bi₂Te₃.", "With spin–orbit coupling a gap in r²SCAN is usually too narrow, unless the bands are inverted, so it needn't be nearer the real one than the gap without."], "caution": "Some of these results are doubtful; see the notes after them.", "structure": {"cell": {"a": 4.885}, "sites": [["Ca", "3c", 0, 0.5, 0.5], ["Bi", "1a", 0, 0, 0], ["N", "1b", 0.5, 0.5, 0.5]], "relaxed_in": "r²SCAN", "starting_structure": "a measured one from the Crystallography Open Database"}, "values": {"net_doping_per_cm3": [1e+18, 1e+19, 1e+20, 1e+21], "seebeck_coefficient_microvolt_per_K": {"300 K": [-396, -208, -72, null], "600 K": [-495, -304, -136, null], "900 K": [-243, -360, -187, -59]}, "seebeck_coefficient_with_scattering_by_density_of_states_microvolt_per_K": {"300 K": [-333, -151, -36, null], "600 K": [-422, -239, -81, null], "900 K": [26, -281, -124, -21]}, "conductivity_over_relaxation_time_1e18_per_ohm_m_s": {"300 K": [0.099, 0.95, 7.8, null], "600 K": [0.085, 0.83, 7.3, null], "900 K": [0.13, 0.76, 7.0, 56]}, "undoped_seebeck_coefficient_microvolt_per_K": {"300 K": 325, "600 K": 166, "900 K": 104}, "undoped_seebeck_coefficient_with_scattering_by_density_of_states_microvolt_per_K": {"300 K": 741, "600 K": 404, "900 K": 277}, "undoped_conductivity_over_relaxation_time_1e18_per_ohm_m_s": {"300 K": 7.1e-06, "600 K": 0.0088, "900 K": 0.12}, "undoped_carriers_of_each_sign_per_cm3": {"300 K": 26000000000000.0, "600 K": 3.7e+16, "900 K": 5.8e+17}, "fermi_level_above_the_conduction_band_bottom_eV": {"300 K": [-0.05, 0.01, 0.14, null], "600 K": [-0.17, -0.05, 0.12, null], "900 K": [-0.29, -0.13, 0.08, 0.5]}, "conductivity_mass_in_electron_masses": {"300 K": [0.29, 0.3, 0.36, null], "600 K": [0.33, 0.34, 0.38, null], "900 K": [0.37, 0.38, 0.4, 0.5]}, "seebeck_mass_in_electron_masses": {"300 K": [0.47, 0.48, 0.53, null], "600 K": [0.52, 0.53, 0.57, null], "900 K": [0.57, 0.58, 0.61, 0.67]}, "highest_power_factor_over_relaxation_time_1e10_W_per_m_K2_s": {"300 K": 4.8, "600 K": 15, "900 K": 28}, "doping_at_that_power_factor_per_cm3": {"300 K": 3e+19, "600 K": 4e+20, "900 K": 3e+20}, "seebeck_coefficient_at_that_power_factor_microvolt_per_K": {"300 K": -128, "600 K": -77, "900 K": -114}, "with_a_coefficient_of_at_least_100_microvolt_per_K": {"highest_power_factor_over_relaxation_time_1e10_W_per_m_K2_s": {"600 K": 14}, "doping_at_that_power_factor_per_cm3": {"600 K": 2e+20}, "seebeck_coefficient_at_that_power_factor_microvolt_per_K": {"600 K": -100}}, "gap_of_these_bands_eV": 0.63}, "ground_state": {"method": "r²SCAN", "program": "dft", "energy_above_hull_meV_per_atom": 0, "magnetic_order": "none"}, "notes_on_the_results": {"notes": ["The bands are r²SCAN's, corrected by a fit to HSE06's own levels at 53 k-points. Near the edges the fit misses a point that is left out of it by about 4 meV, on average.", "The bands have a gap of 0.63 eV, against a gap of 0.39 eV in r²SCAN with spin–orbit coupling.", "Within 0.3 eV of their bottom, the conduction bands have minima at Γ (one valley, shared by 2 bands).", "The undoped crystal's own electrons and holes change the coefficient by 10 μV/K or more up to 10¹⁸ per cm³ at 900 K, and the second set's often at heavier doping and lower temperature too. Those values hang on the gap, and on giving electrons and holes the same relaxation time.", "A null Seebeck coefficient at one doping is where the Fermi level would lie over 0.5 eV beyond the gap, which wasn't calculated.", "The highest power factor is sought among the dopings of 10¹⁷ to 10²¹ per cm³ that give the coefficient the carriers' own sign, and leave the Fermi level within 0.5 eV of the gap. At 600 K its coefficient is under 100 μV/K in size, so the carriers' own conduction of heat would leave a poor thermoelectric."]}, "run_times": {"this_property": ["r²SCAN+SOC single point with band energies, 5 runs (5 atoms, 256 k-points): from 8 s (bands at 17 k-points) to 18 s (bands at 28 k-points) on 4 vCPUs (AMD EPYC), summing to 59 s.", "Gaussian-process model of a hybrid's correction to the bands, 3 runs: 1 to 2 s each on 4 vCPUs (AMD EPYC), summing to 4 s.", "HSE06+SOC single point with band energies, 2 runs (5 atoms, 54 k-points, light settings): 43 s (bands at 17 k-points) and 59 s (bands at 28 k-points) on 16 vCPUs (AMD EPYC).", "BoltzTraP2, band interpolation and Boltzmann transport (5 atoms, 6 bands, 67 irreducible k-points): 9 s on 4 vCPUs (AMD EPYC).", "BoltzTraP2, band interpolation and search for valleys (5 atoms, 6 bands, 67 irreducible k-points): 9 s on 4 vCPUs (AMD EPYC).", "Together these used 33 vCPU-minutes."]}}